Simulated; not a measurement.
{"property": "core-level binding energies and their shifts (XPS)", "surface": "hydroxylated anatase TiO₂(001), with 4.7 terminal OH per nm²", "species": "What this step leaves on the surface.", "step": "Co-reactant's ligand exchange, on hydroxylated anatase TiO₂(001), with 4.7 terminal OH per nm²: first Ti(OiPr)₄ binds at O–H and loses OiPr as iPrOH; then the grafted group loses OiPr as iPrOH to another O–H; and in this step H₂O replaces the grafted group's OiPr with OH, releasing iPrOH", "equation": "(O)₂Ti(OiPr)₂* + H₂O → (O)₂Ti(OH)(OiPr)* + iPrOH", "notation": "A star marks what is bound to the surface. The atoms before a grafted atom count the surface's hydrogens that its ligands have taken, and it may be bonded to more. OiPr is isopropoxo.", "molecules": ["Ti(OiPr)₄, tetraisopropoxotitanium (TTIP)", "H₂O, water", "iPrOH, isopropanol"], "structure_from": "r²SCAN+rVV10 in our DFT code relaxed it, after a search with a learned potential. In that functional the step's energy is +0.30 eV, where a negative one is downhill. That doesn't show that the step occurs, and the product may have lower forms.", "series": ["Core levels after a step on several surfaces: first Ti(OiPr)₄ binds at X–H and loses OiPr as iPrOH; then the grafted group loses OiPr as iPrOH to another X–H; and in this step H₂O replaces the grafted group's OiPr with OH, releasing iPrOH, changing the surface", "Core levels after a step on hydroxylated anatase TiO₂(001), with 4.7 terminal OH per nm²: first TiL₄ binds at O–H and loses L as HL; then the grafted group loses L as HL to another O–H; and in this step H₂O replaces the grafted group's L with OH, releasing HL, changing the ligand L", "Core levels after a step on hydroxylated anatase TiO₂(001), with 4.7 terminal OH per nm²: H₂O replaces one OiPr of grafted Ti(OiPr)₄, changing the number of ligands lost to the surface before"], "slab": "The slab was cut from the bulk crystal, with 4 trilayers, of which the lowest 2 are held. Split water has opened every third row of its Ti–O–Ti bridges, at places that were sought with the learned potential PET-MAD and ranked in r²SCAN+rVV10. Its back has the same ending, which is held too. Here its cell has 80 O, 37 Ti, 18 H and 3 C in all, on 1.28 nm², which makes 0.78 of the added species per nm². The spacing of the opened rows is this cell's, and the slab leaves out the real clean face's reconstruction. One OH in six gives no hydrogen bond.", "definition": "A binding energy is the energy that takes one electron out of that atom's core shell, with the other electrons relaxed and the nuclei held, as in the main line of an X-ray photoelectron spectrum (XPS). It counts from the clean face's vacuum level, with the substrate's own lines held where they are on the clean face, as spectra are aligned in practice. A measured spectrum counts from the sample's Fermi level, and so lies several eV lower, so it's the distances between the lines here, the substrate's included, that compare with one. A shift is this line less the other, so that a positive one is a higher binding energy. Its initial-state part is the change in the depth of the shell's Kohn–Sham level without a hole, and its final-state part is the rest, which is negative where the hole is better screened. Satellites, multiplets and vibrations are left out.", "method": "Plane-wave PAW DFT in VASP 6.6.1, in r²SCAN, HSE06 and PBEsol, all on that one structure, with a cutoff of 450 eV, real-space projectors, Gaussian smearing of 0.05 eV, a shifted 2×2 mesh, and the Coulomb kernel cut off across the vacuum. The PAW files are O, Ti_sv, H and C. Each energy is the difference of two self-consistent total energies, with and without the hole (ΔSCF). The hole is spherical and has no spin, and the rest of the core is frozen. The runs have no spin. The electron leaves the slab. Our own classical correction turns the thin slab, with a hole in every cell, into a thick solid with one hole. It treats the hole as a charge in a layered dielectric (after Komsa and Pasquarello, Phys. Rev. Lett. 110, 095505, 2013), whose permittivity is the slab's own answer to a field in r²SCAN. With a hole the bands' fillings are held, with few or no empty bands, so VASP's warnings of too few bands and of their order are expected. The energy is minimised until a step gains under 3 meV, or for at most 16 steps (twice, if those still gain over 30), in PBEsol from the ground state's orbitals, and then in each other functional from the last one's. That aims at the state which grows out of the ground state, though where the hole pulls an empty level down, electrons can drift into it. HSE06 took one point of that mesh, plus r²SCAN's change from there to the whole mesh. Charges are Bader's, from critic2, and count the hole's own. They're only a rough guide to a shift, since a hole makes its atom's basin swell, and the border between two atoms of one element moves easily. So a species' gain of Bader electrons overstates what the hole draws from the slab, most of all where its atom is bonded to the surface. A bond here is a distance within about 0.4 Å of the sum of two covalent radii.", "scale": "The calculation gives only differences, so each functional is made to match one measured line of each element, which no shift depends on: Ti 2p3/2 at 453.8 eV from the Fermi level in titanium (as given by the X-Ray Data Booklet), with HSE06 made to match r²SCAN on TiCl4 gas instead; O 1s at 539.9 eV in H2O gas (as given by Ozaki et al., 2016); C 1s at 290.84 eV in CH4 gas (as given by Wang and Chong, 2025). ", "known_errors": "Our lab check was on OH, water and small molecules on oxides, half of them on TiO₂. r²SCAN missed 14 measured shifts between two lines of one element in one sample by 0.30 eV on average, or 11% of their mean size (HSE06 by 0.31 eV and PBEsol by 0.29 eV), and by 1.1 at most, and had the right sign in 14 of the 14 of 0.2 eV or more. It missed 4 distances between lines of unlike elements by 0.34 eV on average, or 0.16% (HSE06 by 0.26 eV and PBEsol by 0.53 eV), and by 0.5 at most. That met our own marks. It had no case like this one, with such a species on this sort of substrate, so these values' errors may be larger. A transition metal's own line in a compound is less sure: r²SCAN missed 6 measured shifts of Ti, Cr, Fe and Co between gases by 0.45 eV on average, or 18% (HSE06 by 0.30 eV). The scale of Ti is set in a metallic crystal, and carries over to other materials less well. On such scales r²SCAN's binding energies of gases were off from measurements by -0.1 to +0.1 eV for Sn, -1.2 to -0.3 eV for Ti, -1.1 to -0.3 eV for Cr, +0.3 to +0.4 eV for Fe and +0.2 to +0.9 eV for Co (at most 0.3%), and no other element was tested. A distance between such a line and another element's has that error too, and shifts between like compounds should be surer. On the molecules by which we chose the PAW files, r²SCAN's shifts differed on average from those of all-electron PySCF, whose whole core relaxes, by 0.09 eV for Ti (3%; 3 molecules; 0.10 eV in the final-state part alone), 0.03 eV for O (2%; 8 molecules; 0.05 eV in the final-state part alone) and 0.05 eV for C (1%; 10 molecules; 0.03 eV in the final-state part alone). In tests on a few insulators and semiconductors, a line moved by 0.03 eV on average and 0.16 at most with the holes twice as far apart, at the same coverage (21 holes, in PBEsol); by 0.03 eV on average and 0.10 at most with a thicker slab (9 holes, in PBEsol); by 0.01 eV on average and 0.08 at most with a finer k-mesh (15 holes, in PBEsol); by 0.03 eV on average and 0.13 at most with a cutoff of 600 eV and exact projectors (9 holes, in r²SCAN). Between our thin slabs of one compound, the distance of the substrate's own lines from each other varies by up to about 0.4 eV (0.7 in SrTiO₃). No shift of a surface species from a free molecule was checked against measurements, and such a one also has the error of the face's vacuum level. The lines are for this coverage, and include the field of the species in the other cells. In three PBEsol tests outside metals, a quarter of the coverage moved a line by 0.14 to 0.37 eV, or 14 to 27% of the species' change to the vacuum level. A line also depends on its structure: bonds 0.02 Å shorter moved one molecule's Hf 4f by 0.22 eV.", "substrate": {"about": "Its own lines are of a hole on one atom near the clean slab's middle, which is only 5 Å under its outermost atoms, moved by their initial-state shifts to the mean of that element's atoms there.", "binding_energy_eV": {"Ti 2p3/2": {"r²SCAN": 463.5, "HSE06": 463.84, "PBEsol": 463.03}, "O 1s": {"r²SCAN": 535.65, "HSE06": 535.76, "PBEsol": 535.69}}, "standard_deviation_of_those_atoms'_levels_in_r²SCAN_eV": {"Ti": 0.06, "O": 0.12}, "electronic_permittivity_in_the_slab's_middle_in_r²SCAN": 5.7, "change_of_the_vacuum_level_from_the_clean_face's_in_r²SCAN_eV": -0.29}, "lines": [{"line": "Ti 2p3/2", "atom": "Ti1", "which_is": "Ti in C3H8O2Ti, bonded to 2 O, and to 2 O of the surface", "atoms_like_it_with_itself": 1, "bond_lengths_ang": {"O": [1.77, 1.83], "surface O": [1.8, 1.81]}, "height_over_the_clean_face's_outermost_heavy_atom_ang": 1.1, "binding_energy_eV": {"r²SCAN": 462.77, "HSE06": 462.95, "PBEsol": 462.41}, "shifts": [{"from": "the substrate's own line", "eV": {"r²SCAN": -0.72, "HSE06": -0.89, "PBEsol": -0.62}, "initial-state_part_in_r²SCAN_eV": -1.37, "final-state_part_in_r²SCAN_eV": 0.65}, {"from": "free Ti(OiPr)4's Ti bonded to 4 O", "eV": {"r²SCAN": 0.48, "HSE06": 0.48, "PBEsol": 0.44}, "initial-state_part_in_r²SCAN_eV": 1.38, "final-state_part_in_r²SCAN_eV": -0.9}], "in_r²SCAN": {"bader_charge_without_and_with_the_hole_e": [2.25, 2.06], "species'_gain_of_bader_electrons_with_the_hole": 0.61, "correction_for_the_hole's_images_already_included_eV": 2.78}}, {"line": "O 1s", "atom": "O2", "which_is": "O in C3H8O2Ti, bonded to H and Ti", "atoms_like_it_with_itself": 1, "bond_lengths_ang": {"H": [0.97], "Ti": [1.83]}, "hydrogen_bonds": ["accepted from O, 2.05 Å from the H", "donated to O, 1.97 Å from the H"], "height_over_the_clean_face's_outermost_heavy_atom_ang": 1.7, "binding_energy_eV": {"r²SCAN": 536.55, "HSE06": 536.59, "PBEsol": 536.54}, "shifts": [{"from": "the substrate's own line", "eV": {"r²SCAN": 0.89, "HSE06": 0.83, "PBEsol": 0.86}, "initial-state_part_in_r²SCAN_eV": -0.46, "final-state_part_in_r²SCAN_eV": 1.35}, {"from": "free H2O's O bonded to 2 H", "eV": {"r²SCAN": -3.35, "HSE06": -3.31, "PBEsol": -3.36}, "initial-state_part_in_r²SCAN_eV": 0.24, "final-state_part_in_r²SCAN_eV": -3.59}], "in_r²SCAN": {"bader_charge_without_and_with_the_hole_e": [-1.23, -0.76], "species'_gain_of_bader_electrons_with_the_hole": 0.27, "correction_for_the_hole's_images_already_included_eV": 2.81}}, {"line": "C 1s", "atom": "C3", "which_is": "C in C3H8O2Ti, bonded to H, O and 2 C", "atoms_like_it_with_itself": 1, "bond_lengths_ang": {"H": [1.1], "O": [1.43], "C": [1.52, 1.52]}, "height_over_the_clean_face's_outermost_heavy_atom_ang": 2.9, "binding_energy_eV": {"r²SCAN": 291.59, "HSE06": 291.68, "PBEsol": 291.61}, "shifts": [{"from": "free Ti(OiPr)4's C bonded to H, O and 2 C", "eV": {"r²SCAN": -0.16, "HSE06": -0.15, "PBEsol": -0.17}, "initial-state_part_in_r²SCAN_eV": 0.7, "final-state_part_in_r²SCAN_eV": -0.86}], "in_r²SCAN": {"bader_charge_without_and_with_the_hole_e": [0.5, -0.53], "species'_gain_of_bader_electrons_with_the_hole": 0.17, "correction_for_the_hole's_images_already_included_eV": 3.09}}, {"line": "O 1s", "atom": "O4", "which_is": "O in C3H8O2Ti, bonded to C and Ti", "atoms_like_it_with_itself": 1, "bond_lengths_ang": {"C": [1.43], "Ti": [1.77]}, "height_over_the_clean_face's_outermost_heavy_atom_ang": 2.3, "binding_energy_eV": {"r²SCAN": 536.48, "HSE06": 536.5, "PBEsol": 536.57}, "shifts": [{"from": "the substrate's own line", "eV": {"r²SCAN": 0.83, "HSE06": 0.74, "PBEsol": 0.89}, "initial-state_part_in_r²SCAN_eV": -0.18, "final-state_part_in_r²SCAN_eV": 1.01}, {"from": "free Ti(OiPr)4's O bonded to C and Ti", "eV": {"r²SCAN": 0.16, "HSE06": 0.16, "PBEsol": 0.14}, "initial-state_part_in_r²SCAN_eV": 1.2, "final-state_part_in_r²SCAN_eV": -1.04}], "in_r²SCAN": {"bader_charge_without_and_with_the_hole_e": [-1.15, -0.69], "species'_gain_of_bader_electrons_with_the_hole": 0.28, "correction_for_the_hole's_images_already_included_eV": 2.93}}, {"line": "C 1s", "atom": "C5", "which_is": "C in C3H8O2Ti, bonded to 3 H and C", "atoms_like_it_with_itself": 2, "bond_lengths_ang": {"H": [1.09, 1.09, 1.09], "C": [1.52]}, "height_over_the_clean_face's_outermost_heavy_atom_ang": 2.6, "binding_energy_eV": {"r²SCAN": 289.8, "HSE06": 289.84, "PBEsol": 289.8}, "shifts": [{"from": "free Ti(OiPr)4's C bonded to 3 H and C", "eV": {"r²SCAN": -0.35, "HSE06": -0.33, "PBEsol": -0.37}, "initial-state_part_in_r²SCAN_eV": 0.46, "final-state_part_in_r²SCAN_eV": -0.81}], "in_r²SCAN": {"bader_charge_without_and_with_the_hole_e": [0.02, -1.11], "species'_gain_of_bader_electrons_with_the_hole": 0.12, "range_of_the_like_atoms'_initial-state_shifts_from_this_one_eV": [0.0, 0.07], "correction_for_the_hole's_images_already_included_eV": 3.08}}, {"line": "O 1s", "atom": "O6", "which_is": "surface O bonded to Ti, and to Ti of the species", "atoms_like_it_with_itself": 2, "bond_lengths_ang": {"Ti": [1.78], "species Ti": [1.8]}, "height_over_the_clean_face's_outermost_heavy_atom_ang": -0.1, "binding_energy_eV": {"r²SCAN": 535.83, "HSE06": 535.86, "PBEsol": 535.87}, "shifts": [{"from": "the substrate's own line", "eV": {"r²SCAN": 0.18, "HSE06": 0.11, "PBEsol": 0.19}, "initial-state_part_in_r²SCAN_eV": -0.18, "final-state_part_in_r²SCAN_eV": 0.36}], "in_r²SCAN": {"bader_charge_without_and_with_the_hole_e": [-1.1, -0.69], "correction_for_the_hole's_images_already_included_eV": 2.6}}], "agreement_of_the_functionals": {"shifts_whose_sign_they_agree_on": 9, "shifts_whose_sign_they_disagree_on": 0, "their_mean_span": "0.08 eV, or 10% of the shifts' mean size"}, "clean_face's_top_atoms'_binding_energies_in_r²SCAN_eV": ["O bonded to H and Ti, 0.1 Å deep: 536.17", "O bonded to H and Ti, 0.1 Å deep: 536.97", "Ti bonded to 5 O, 1.7 Å deep: 463.21", "O bonded to 2 Ti, 0.9 Å deep: 535.73", "O bonded to 3 Ti, 1.9 Å deep: 535.79", "O bonded to 3 Ti, 3.5 Å deep: 535.63"], "structure": {"about": "In Å, with z along the outward normal. The atoms with lines are numbered, and the rest of the species and the slab's nearest atoms follow.", "cell_ang": [[11.325, 0.0, 0.0], [0.0, 11.325, 0.0], [0.0, 0.0, 26.0]], "atoms": ["Ti1 0.00 0.00 0.00", "O2 -1.71 0.05 0.63", "C3 2.29 -0.95 1.87", "O4 1.26 -0.19 1.24", "C5 2.12 -2.42 1.52", "O6 0.11 -1.37 -1.17", "C 2.24 -0.68 3.36", "H 2.93 -3.00 1.96", "H 2.15 -2.56 0.44", "H 1.17 -2.79 1.91", "H 3.24 -0.59 1.46", "H 3.05 -1.21 3.86", "H 2.34 0.38 3.56", "H 1.29 -1.03 3.77", "H -2.34 0.72 0.30", "Ti 0.19 -2.38 -2.63", "O 0.36 1.43 -1.04", "O -3.62 1.29 -1.09", "H -2.83 -1.25 -0.50", "H -3.78 0.31 -1.13", "H 3.97 -0.28 -1.11", "O -3.54 -1.28 -1.16", "O -1.71 -2.20 -3.09", "O 3.98 -1.28 -1.19", "O 0.19 -4.05 -1.98", "O 2.06 -2.16 -3.07", "H 2.97 1.42 -0.59", "O 3.79 1.28 -1.09", "O 3.96 -4.04 -1.96", "O 0.18 -1.93 -4.61", "Ti 0.20 2.33 -2.58", "Ti -3.58 2.30 -2.56", "Ti 3.97 -2.33 -2.59"]}, "run_times": ["the ground state of a slab in VASP, in PBEsol and then r²SCAN, with its answer to a field (138 atoms): 1,882 s on 16 vCPUs (AMD EPYC).", "the ground state of a slab in VASP, in PBEsol and then r²SCAN and then HSE06 (138 atoms): 4,440 s on 16 vCPUs (Intel Xeon).", "a core hole of a slab in VASP, in PBEsol and then r²SCAN, 6 runs (138 atoms): 775 to 1,033 s each on 16 vCPUs (AMD EPYC, Intel Xeon).", "a core hole of a slab in VASP, in PBEsol and then r²SCAN and then HSE06, 6 runs (138 atoms): 3,180 to 3,724 s each on 16 vCPUs (AMD EPYC, Intel Xeon)."]}